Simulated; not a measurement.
{"formula": "TmP", "space_group": "Fm-3m", "property": "relaxed structure and formation energy", "method": {"name": "r²SCAN", "program": "our DFT code", "known_error": "On compounds of trivalent lanthanides with 4f in the core in our tests, it missed measured volumes by 1.5% and five formation enthalpies by 0.1 eV per atom on average. Its competing phases and elements may have used one too. Put on one zero, their energies agreed within 0.13 meV per atom in nine of ten, but about one magnetic run in fifty ended in another state."}, "notes": ["A learned potential took the relaxation's first steps, and DFT finished it. No distortion of lower symmetry was looked for, except any that an order of spins or orbitals brings, so the crystal may be unstable against one.", "The hull is built from a list of measured and predicted phases of these elements, in the same method. Most of those were relaxed by a learned potential and then loosely by DFT, which in a few left the potential's cell as it was.", "The states at the Fermi level are averaged over about 0.1 eV.", "Our list of phases has no other structure of this formula, so none was compared.", "Tm is calculated as trivalent, with its 4f electrons held in the core, so their moment and levels are left out. Its PAW file is pslibrary's, regenerated with an added f projector that was set by agreement with VASP."], "values": {"formation_energy_eV_per_atom": -1.857, "energy_above_hull_meV_per_atom": 0, "band_gap_eV": 0.0, "states_at_fermi_level_per_eV_per_atom": 0.08, "unenhanced_sommerfeld_coefficient_mJ_per_K2_per_mol_of_atoms": 0.18, "density_g_per_cm3": 7.66, "volume_Å3_per_atom": 21.67, "magnetic_order_without_4f_moments": "none", "dimensions_of_bonding": 3, "is_polar": false, "nearest_neighbours_Å": {"Tm–P": 2.79}, "neighbours": {"Tm": "6 P at 2.79 Å [TmP₆ octahedron]", "P": "6 Tm at 2.79 Å"}, "shortest_distances_of_other_pairs_Å": {"Tm–Tm": 3.94}, "lowest_mixture_of_other_formulas": [{"formula": "Tm6P5", "space_group": "C2/m", "share_of_atoms": 0.786, "formation_energy_eV_per_atom": -1.681, "structure_is_from": "Alexandria"}, {"formula": "TmP2", "space_group": "P2_1/c", "share_of_atoms": 0.214, "formation_energy_eV_per_atom": -1.187, "structure_is_by_analogy": true}], "energy_above_that_mixture_meV_per_atom": -282}, "measured": ["Measured: density 7.669 g/cm³ (X-ray)."], "structure": {"cell": {"a": 5.576}, "sites": [["Tm", "4a", 0, 0, 0], ["P", "4b", 0.5, 0.5, 0.5]], "relaxed_in": "r²SCAN", "before_relaxation": {"source": "a calculated one from the Materials Project", "space_group": "Fm-3m", "cell": {"a": 5.576}, "sites": [["Tm", "4a", 0, 0, 0], ["P", "4b", 0.5, 0.5, 0.5]]}}, "notes_on_the_results": {"notes": ["Through its 6 P, Tm shares edges with 12 Tm, and corners with 6 Tm (Tm–P–Tm 180°).", "The formation energy is relative to hcp Tm (with weak ferromagnetic 5d moments in r²SCAN; another order or stacking of that metal may lie slightly lower) and black P (measured enthalpies usually start from red P or else from white P, which lies higher).", "The relaxed crystal is itself among the listed phases, one from the Materials Project, and the Materials Project or the COD lists a sample in its space group.", "Formation energies here have false steps from one lanthanide to the next. The energy above the hull mostly cancels these steps. These calculations overstate the lanthanides' contraction.", "No lower state came from starting with parallel spins.", "Its electrons could fill whole bands, but these overlap the next by at least 0.70 eV.", "In r²SCAN the crystal came out without moments, but a metal with much Tm can have a lower state with weak 5d moments, as the element has. Its formation energy, and any height above the hull, would then be slightly too high."]}, "run_times": {"relaxation_and_ground_state": ["The learned potential PET-OMat, first guess at the structure, which DFT may not use (2 atoms): 8 s on 4 vCPUs (AMD EPYC).", "Our DFT code, r²SCAN single point, 4 runs (2 atoms): from 4 s (6×6×6 k-mesh, spin-polarised) to 6 s (11×11×11 k-mesh, spin-polarised, light settings) on 4 vCPUs, summing to 19 s.", "Our DFT code, r²SCAN relaxation, 2 runs (2 atoms): 6 s (13×13×13 k-mesh, 4 steps) and 8 s (17×17×17 k-mesh, 3 steps) on 4 vCPUs.", "Our DFT code, r²SCAN single point with band energies (2 atoms, 1,024 k-points, bands at 177 k-points): 6 s on 4 vCPUs (AMD EPYC).", "Together these used 3.1 vCPU-minutes."]}}